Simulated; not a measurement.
{"formula": "FeCoP", "space_group": "P4/nmm", "property": "plasma frequency and Fermi velocity", "method": {"name": "r²SCAN", "program": "The DFT code and BoltzTraP2 26.3.1", "known_error": "In our tests on 28 metals, its plasma frequencies missed the measured ones by 13% in the median and were mostly too high, most of all in the magnets Fe and FeSn, at 1.7 and 2.6 times the measured."}, "notes": ["BoltzTraP2 interpolated the bands from 162 irreducible k-points. The sums over the Fermi surface are at 300 K, without spin–orbit coupling. The plasma frequency is Drude's, unscreened. All electrons are taken to have one mean free path λ, which isn't calculated. Correlations that make electrons heavier are left out.", "These are the figures of the magnetic order that is given, and can change much with that order.", "The remaining notes are on the crystal's structure and ground state.", "r²SCAN puts the magnetic metals Cr, Fe and Co too low in energy beside many of their compounds, so one that has been made can seem unstable, most of all where that element is among its competing phases.", "r²SCAN can give a metal moments that are too large, or that the real one lacks, and can choose the wrong order."], "caution": "The crystal's structure or ground state is in some doubt; see the notes after the results.", "structure": {"origin_choice": 2, "cell": {"a": 3.475, "c": 5.567}, "sites": [["Fe", "2c", 0.25, 0.25, 0.3596], ["Co", "2a", 0.75, 0.25, 0], ["P", "2c", 0.25, 0.25, 0.7558]], "relaxed_in": "r²SCAN", "starting_structure": "a calculated one from the Alexandria database"}, "values": {"plasma_frequency_eV": 2.01, "rms_fermi_velocity_1e5_m_per_s": 2.15, "resistivity_times_mean_free_path_1e-16_ohm_m2": 26.8, "lowest_plasma_frequency_eV": 1.99, "highest_plasma_frequency_eV": 2.02, "resistivity_times_mean_free_path_along_best_axis_1e-16_ohm_m2": 26.4, "resistivity_times_mean_free_path_along_worst_axis_1e-16_ohm_m2": 27.5}, "ground_state": {"method": "r²SCAN", "program": "dft", "energy_above_hull_meV_per_atom": 48, "magnetic_order": "antiferromagnetic"}, "notes_on_the_results": {"notes": ["The plasma frequency is 2.02 eV in the ab plane and 1.99 along c, with a root mean square of 2.01. On their own k-mesh, these sums have 0.38 states per eV and atom at the Fermi level.", "The resistivity times λ is 26.4 × 10⁻¹⁶ Ω m² in the ab plane and 27.5 along c, with a harmonic mean of 26.8.", "The remaining notes are on the crystal's structure and ground state.", "The crystal lies 48 meV per atom above another structure of this formula, one from the Materials Project in space group Pnma."]}, "run_times": {"this_property": ["r²SCAN single point with band energies, 3 runs (12 atoms, 600 k-points, spin-polarised): from 8 s (bands at 162 k-points) to 50 s (bands at 320 k-points) on 16 vCPUs, summing to 68 s.", "BoltzTraP2, band interpolation and Boltzmann transport, 2 runs (12 atoms, 10 bands): 3 s (72 irreducible k-points) and 5 s (162 irreducible k-points) on 4 vCPUs (AMD EPYC).", "Together these used 19 vCPU-minutes."]}}